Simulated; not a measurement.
{"film": "amorphous In₂O₃", "defect": "one added O", "series": "Added O atoms in amorphous In₂O₃, from site to site", "method": "Plane-wave PAW DFT in our DFT code, at the one k-point (¼, ¼, ¼) and at the film's own fixed lattice. r²SCAN found the structures, with the middle of a smooth cutoff at 330 eV in the searches and then at 540 eV. HSE06, DD-PBE0 and HISS are single points at those structures, at 510 eV. DD-PBE0 has 1/ε∞ = 0.243 of exact exchange, by the film's calculated ε∞, and HISS is a double range-separated hybrid. An even number of electrons was relaxed without spin, and then tested for a lower magnetic state in r²SCAN, but in the hybrids only at a peroxide's saddles with a narrow gap. \"HSE06, relaxed\" is no single point, but has each structure converged again in HSE06. At each charge DFT relaxed starting structures about the site. Where a first round of those gave a form of the wanted sort, with an even number of electrons, a learned potential proposed more. The lowest form of that sort was taken, which needn't be the lowest in the cell. Where hops were searched, it then settled, step by step, into any lower minimum that it reaches with its charge kept, either over less than 0.2 eV or, if that minimum is no hop away, by a way no higher than its lowest hop. The film wasn't annealed about it. At −2 the added O is an oxide ion like the rest, and is taken to be the one that is left over when all O are matched to the perfect film's sites by the least movement. At 0 two O are bonded, as a peroxide. The first starts lay within about 3.5 Å of the chosen O, and were followed wherever they relaxed to. The charge −1, which has one hole within 4.2 Å of the added O, was searched from their forms. A single hole counts as trapped if two atoms have at least 0.45 of its spin in r²SCAN, by Hirshfeld's moments. r²SCAN tends to spread a hole, and to distort the film too little about it. It may find none where a hybrid would, and the hybrids' single points may bind one too weakly. That, or a missed form, would make the correlation energy U too low. So a hole was also relaxed in HSE06 directly, with the metals pushed back from one O near the defect, and the spin set there. It began from r²SCAN's lowest minimum, or from the form with no hole, and r²SCAN's starts may include its result. In \"HSE06, relaxed\", levels and comparisons between sites take the lower of the two forms, unless that hole went over 4.2 Å away. Where it's over 0.1 eV the lower, those comparisons leave out the other methods' values that involve this charge, as a film's means always do. They leave out those values in every method where HSE06's hole didn't stay at the defect, and r²SCAN's lies over 0.2 eV above one that spread or went elsewhere. A formation energy has the Fermi level at the same method's conduction edge, counts O from ½O₂ at rest, and has Kumagai and Oba's correction for a charge's images. A level (q/q′) is the Fermi level at which those charges' lowest forms tie. Unless they say otherwise, levels are counted from the same method's conduction edge in the perfect cell, with its atoms at rest, so a positive one is in the band. The valence edge is that cell's highest filled level, and a level under it means that the holes would rather be in the band. Two charges' forms may lie at different places, and what is calculated from both then includes the energy of that move. The edges are from a 2×2×2 mesh through Γ. Electrons that spread over more than a quarter of the atoms are the band's, and give no value. Atoms' charges and spins, lengths and harmonic wavenumbers are r²SCAN's, the last with all but the defect's own atoms held. A free energy adds the ideal gases, those atoms' modes and an O₂'s spin states, less the chosen O's three modes for each O of the film that those atoms include or replace, and no other change in the film's vibrations or edges. To see whether the glass itself had relaxed, each of r²SCAN's forms was undone and relaxed, which can miss a gain. A form one hop away wasn't, and may include one. It's the end of a hop that was recorded, and others may end lower. In, Ga and Zn count as bonded to O, F or N within 2.65, 2.35 and 2.5 Å, and to Cl within 0.35 more. Two anions are bonded within 2.1 Å, or 2.3 with Cl. A metal's count of O leaves out an added O₂. Its bond to O is broken or made if it passes that length by 0.15 Å on both sides. Coordinates are in Å from the middle of the defect's anions, or from the O that has most of a lone hole, as are a form's distances to the chosen site and to other forms. The film's change leaves out any atom that is added or taken out, with its bonds.", "film's_making": "The film is modelled by 7 cubic, periodic and stoichiometric cells of 180 atoms, with no surface and no hydrogen of their own. A learned potential cooled each from a melt, at 30 K/ps from 1,900 to 700 K, at no pressure. Most compositions were cooled more slowly, but those like this one then tend to crystallise. 5 more of this film's cells were dropped for beginning to crystallise. r²SCAN relaxed the cells to zero pressure, though a cube keeps a shear stress of about 1 GPa, and aged them: it put a vacancy (neutral, and +2) or a proton at each O, or a hydride beside each metal atom, relaxed, undid that and relaxed again, and kept any form that was over 0.04 eV lower with no O–O or metal–metal bond. A wider search can still find lower ones. A sputtered or ALD film isn't made so, and its structure may differ.", "known_errors": "At 30 sites of ten such defects in three compositions, r²SCAN's search was repeated with up to twice the starts and other random shakes. Of their 55 forms, 51 kept their energy within 0.05 eV. The other four differed by 0.3 to 0.5 eV (20 to 35% of r²SCAN's mean gap), two each way, so a search can miss a lower form. In cells four times as large, relaxed again in r²SCAN at the lower cutoff and with no new search, 55 formation energies moved by 0.13 eV, and 39 levels by 0.12 (root mean squares; both about 9% of that gap). Those of charged added O, of two holes and of two trapped electrons moved by up to 0.5. At the same structures, 16 r²SCAN levels differed in VASP by 0.04 eV, and 47 formation energies by 0.08 (root mean squares; 3 and 6% of that gap). From each method's conduction edge, 27 two-electron levels of added O, and of N, F or Cl in an O's place, lay on average 0.60 eV higher in r²SCAN than in the RPA with G₀W₀'s edge, and 0.42 higher in HSE06 (20 and 14% of G₀W₀'s gap). DD-PBE0's and HISS's differed from the RPA's by 2 and 4% of it (root mean squares).", "lab_check": "No energy or level of this defect in an amorphous film was compared with a measurement, so those and their trends with composition are unchecked. We found no sound measured energy of a peroxide of In, Ga or Zn. In crystals, the enthalpies of making Li₂O₂, SrO₂ and BaO₂ from their metals' oxides and O₂ were compared with measured ones, at 298 K and with r²SCAN's harmonic modes. HSE06's were too high by 0.29 eV for each added O (a root mean square; 49% of their size), which misses our bar of 0.2 eV, DD-PBE0's by 49%, HISS's by 41% and r²SCAN's by 27%. HSE06's changes between metals were off by 17% of the measured changes, within our bar of 50%. HSE06's gap of amorphous InGaZnO₄ is 21% under measured ones, and DD-PBE0's and HISS's are 8 to 9% over.", "cell": {"atoms": "In72 O108", "side_Å": 13.44, "film's_density_g/cm³": 6.77}, "site": "cell 4, site 116, an O that was chosen at random, apart from its cell's others", "cell's_gap_eV": {"r²SCAN": 0.99, "HSE06": 1.93, "DD-PBE0": 2.55, "HISS": 2.83, "HSE06, relaxed": 2.04}, "calculated_static_permittivity_in_the_correction": 15.9, "charges": [{"charge": "0", "starting_structures": "45", "it_is": "a peroxide ion", "bonds": ["O–O at 1.504 Å"], "its_anions": [{"atom": "O", "its_metals_(and_how_many_O_each_has)": "In at 2.23 Å (6 O), In at 2.31 Å (6 O), In at 2.49 Å (6 O)", "Bader_charge_e": -0.73}, {"atom": "O", "its_metals_(and_how_many_O_each_has)": "In at 2.16 Å (6 O), In at 2.43 Å (7 O)", "Bader_charge_e": -0.73}], "from_the_chosen_site_Å": 3.28, "film's_change": {"furthest_move": "O by 0.46 Å", "bonds_broken": "1 In–O", "bonds_made": "2 In–O"}, "atoms_within_3.5_Å_xyz": "O -0.18 0.05 -0.73; O 0.18 -0.05 0.73; In -1.42 -1.50 0.78; In 0.90 -1.64 -1.70; In -2.14 1.27 -0.89; O 2.49 -1.14 -0.36; In 2.51 0.41 1.26; O -1.50 1.94 1.54; O -2.94 -0.46 -0.18; O -0.18 -2.96 -0.32; O 1.98 2.35 0.53; In 0.10 3.14 0.81; O -1.00 2.97 -0.99; O -0.03 -0.49 -3.25; O -1.19 -1.11 2.90; In -0.46 1.05 3.12; O 1.40 0.20 3.02", "its_own_atoms'_wavenumbers_cm⁻¹": [825, 442, 389, 303, 252, 196], "highest_filled_Kohn–Sham_level,_where_it's_over_the_valence_edge_and_lies_at_the_defect,_from_the_conduction_edge_eV": {"r²SCAN": -0.64, "HSE06": -1.64, "DD-PBE0": -2.27, "HISS": -2.64, "HSE06, relaxed": -1.61}, "formation_energy_eV": {"r²SCAN": 0.91, "HSE06": 1.12, "DD-PBE0": 1.11, "HISS": 1.05, "HSE06, relaxed": 1.11}, "to_add_for_a_free_energy_eV": {"against": "0.2 bar of O₂"}}, {"charge": "−1", "starting_structures": "8, of which 1 shared their charge with a band, or had no bond to hold it and 1 trapped their charge on other atoms", "its_anions": [{"atom": "O", "its_metals_(and_how_many_O_each_has)": "In at 2.13 Å (6 O), In at 2.22 Å (6 O), In at 2.24 Å (7 O), In at 2.57 Å (5 O)", "Bader_charge_e": -1.0, "spin": 0.51}], "atoms_with_at_least_0.1_of_the_hole's_spin": [{"atom": "O", "its_metals_(and_how_many_O_each_has)": "In at 2.13 Å (6 O), In at 2.22 Å (6 O), In at 2.24 Å (7 O), In at 2.57 Å (5 O)", "Bader_charge_e": -1.0, "spin": 0.51, "is_the_defect's_own_atom": true}, {"atom": "O", "its_metals_(and_how_many_O_each_has)": "In at 2.09 Å (6 O), In at 2.14 Å (6 O), In at 2.16 Å (6 O), In at 2.54 Å (7 O)", "Bader_charge_e": -1.1, "spin": 0.35, "from_the_first_Å": 2.22, "is_the_defect's_own_atom": false}], "from_the_chosen_site_Å": 4.49, "film's_change": {"furthest_move": "O by 1.06 Å", "move_over_0.5_Å": "3 O and 1 In", "bonds_broken": "4 In–O", "bonds_made": "4 In–O"}, "atoms_within_3.5_Å_xyz": "O 0.00 0.00 0.00; In -0.17 -1.75 1.19; In -2.03 0.66 -0.60; O -1.15 -0.90 -1.67; In 1.38 -0.95 -1.49; In 1.17 2.27 0.30; O 2.26 1.06 -1.02; O -0.96 2.53 -0.21; O 0.62 -2.76 -0.49; O 1.76 -1.29 1.93; O 0.89 1.74 2.20; O -1.27 -0.88 2.78; O -3.22 0.27 1.00; O -2.14 -2.58 0.49", "formation_energy_eV": {"r²SCAN": 0.81, "HSE06": 1.02, "DD-PBE0": 0.74, "HISS": 0.48, "HSE06, relaxed": 0.96}, "of_which_the_images'_correction_in_r²SCAN_eV": 0.08, "the_hole_as_it_relaxed_in_HSE06_directly,_with_that_method's_lengths_and_spins": {"its_anions": [{"atom": "O", "its_metals_(and_how_many_O_each_has)": "In at 2.13 Å (6 O), In at 2.18 Å (5 O), In at 2.21 Å (7 O)", "spin": 0.57}], "atoms_with_at_least_0.1_of_the_hole's_spin": [{"atom": "O", "its_metals_(and_how_many_O_each_has)": "In at 2.13 Å (6 O), In at 2.18 Å (5 O), In at 2.21 Å (7 O)", "spin": 0.57, "is_the_defect's_own_atom": true}, {"atom": "O", "its_metals_(and_how_many_O_each_has)": "In at 2.07 Å (5 O), In at 2.13 Å (6 O), In at 2.16 Å (6 O), In at 2.57 Å (7 O)", "spin": 0.35, "from_the_first_Å": 2.19, "is_the_defect's_own_atom": false}], "from_the_chosen_site_Å": 4.51, "from_the_other_charges'_forms_Å": {"0": 7.6, "−2": 2.6}, "film's_change": {"furthest_move": "O by 1.06 Å", "move_over_0.5_Å": "2 O and 1 In", "bonds_broken": "6 In–O", "bonds_made": "4 In–O"}, "formation_energy_eV": {"HSE06, relaxed": 0.96}}}, {"charge": "−2", "starting_structures": "39", "it_is": "an oxide ion", "its_anions": [{"atom": "O", "its_metals_(and_how_many_O_each_has)": "In at 2.02 Å (5 O), In at 2.05 Å (6 O), In at 2.08 Å (6 O)", "Bader_charge_e": -1.29}], "from_the_chosen_site_Å": 4.85, "film's_change": {"furthest_move": "O by 1.41 Å", "move_over_0.5_Å": "4 O and 1 In", "bonds_broken": "6 In–O", "bonds_made": "4 In–O"}, "atoms_within_3.5_Å_xyz": "O 0.00 0.00 0.00; In -0.26 1.57 1.25; In 0.16 -2.03 0.20; In 0.60 0.75 -1.84; O 0.42 -1.45 -2.03; O -0.32 2.60 -0.74; O 1.75 1.04 1.82; O -0.50 -1.60 2.35; O -1.82 -2.42 -0.46; O 2.20 -1.74 1.26; In 3.05 0.07 0.39; O -1.48 0.70 -2.65; O -2.88 1.24 0.21; O 2.68 0.79 -1.52; In -1.68 -1.42 -2.32; In 1.49 -0.73 2.97; O -1.55 1.23 2.81", "its_own_atoms'_wavenumbers_cm⁻¹": [693, 546, 198], "highest_filled_Kohn–Sham_level,_where_it's_over_the_valence_edge_and_lies_at_the_defect,_from_the_conduction_edge_eV": {"r²SCAN": -0.65, "HSE06": -1.59, "DD-PBE0": -2.21, "HISS": -2.51, "HSE06, relaxed": -1.66}, "formation_energy_eV": {"r²SCAN": 0.42, "HSE06": 0.26, "DD-PBE0": -0.29, "HISS": -0.88, "HSE06, relaxed": 0.14}, "of_which_the_images'_correction_in_r²SCAN_eV": 0.33, "to_add_for_a_free_energy_eV": {"against": "0.2 bar of O₂", "100 °C": 0.39}}], "between_the_charges'_forms_in_r²SCAN_Å": {"0 and −1": 7.6, "0 and −2": 7.5, "−1 and −2": 2.6}, "levels_from_the_conduction_edge_eV": {"(0/−2)": {"r²SCAN": -0.25, "HSE06": -0.43, "DD-PBE0": -0.7, "HISS": -0.97, "HSE06, relaxed": -0.48}, "(0/−1)": {"r²SCAN": -0.11, "HSE06": -0.1, "DD-PBE0": -0.37, "HISS": -0.57, "HSE06, relaxed": -0.15}, "(−1/−2)": {"r²SCAN": -0.39, "HSE06": -0.76, "DD-PBE0": -1.03, "HISS": -1.36, "HSE06, relaxed": -0.82}}, "those_levels_over_the_valence_edge_eV": {"(0/−2)": {"r²SCAN": 0.74, "HSE06": 1.5, "DD-PBE0": 1.85, "HISS": 1.87, "HSE06, relaxed": 1.56}, "(0/−1)": {"r²SCAN": 0.89, "HSE06": 1.82, "DD-PBE0": 2.18, "HISS": 2.26, "HSE06, relaxed": 1.89}, "(−1/−2)": {"r²SCAN": 0.6, "HSE06": 1.17, "DD-PBE0": 1.52, "HISS": 1.47, "HSE06, relaxed": 1.23}}, "correlation_energy_U,_the_second_electron's_level_less_the_first's_eV": {"r²SCAN": -0.28, "HSE06": -0.65, "DD-PBE0": -0.66, "HISS": -0.79, "HSE06, relaxed": -0.67}, "stablest_of_these_charges_at_the_conduction_edge,_before_any_hop": {"r²SCAN": "−2", "HSE06": "−2", "DD-PBE0": "−2", "HISS": "−2", "HSE06, relaxed": "−2"}, "those_methods_agree_on_it": true, "note_on_the_runs": "A run of rough relaxations has up to four, with the time of all and the steps of the longest.", "run_times": ["rough r²SCAN relaxations of a search, in our DFT code, 35 runs (180 to 181 atoms): 151 to 2,579 s each on 4 vCPUs (AMD EPYC, Intel Xeon).", "relaxations with a learned potential, and not DFT, 2 runs (181 atoms): 4 to 5 s each on one shared H100.", "r²SCAN relaxation and single point, in our DFT code, 3 runs (181 atoms): 609 to 872 s each on 8 vCPUs (Intel Xeon).", "single points in HSE06, DD-PBE0, HISS, with the search for lower states, in our DFT code, 3 runs (181 atoms): 44 to 108 s each on one H100.", "HSE06 relaxation and single point, in our DFT code, 4 runs (181 atoms): 29 to 56 s each on one H100.", "r²SCAN force constants by finite differences, in our DFT code, 3 runs (180 to 181 atoms): 213 to 1,321 s each on 8 vCPUs (AMD EPYC, Intel Xeon).", "the molecule O₂ in each method, in our DFT code (2 atoms): 53 s on one H200.", "rough r²SCAN relaxations of a search, in our DFT code (180 atoms): 16 s on one H200.", "r²SCAN relaxation and single point, in our DFT code (180 atoms): 17 s on one H200.", "single points in HSE06, DD-PBE0, HISS, with the search for lower states, in our DFT code (180 atoms): 40 s on one H200.", "HSE06 relaxation and single point, in our DFT code (180 atoms): 30 s on one H200.", "single points in r²SCAN, HSE06, DD-PBE0, HISS, with the search for lower states, in our DFT code (180 atoms): 139 s on one H200.", "single points in HSE06, with the search for lower states, in our DFT code (180 atoms): 42 s on one H200."]}